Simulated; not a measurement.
{"formula": "Y2MgRh", "space_group": "P4/mmm", "property": "relaxed structure and formation energy", "method": {"name": "r²SCAN", "program": "dft", "known_error": "On alloys and other crystals with few anions or none in our tests, it missed measured formation enthalpies by 0.05 eV per atom and volumes by 1.5% on average. Its competing phases and elements may have used any of our builds. Put on one zero, their energies agreed within 0.13 meV per atom in nine of ten, but about one magnetic run in fifty ended in another state."}, "notes": ["A learned potential took the relaxation's first steps, and DFT finished it. No distortion of lower symmetry was looked for, except any that an order of spins or orbitals brings, so the crystal may be unstable against one.", "The hull is built from a list of measured and predicted phases of these elements, in the same method. Most of those were relaxed by a learned potential and then loosely by DFT, which in a few left the potential's cell as it was.", "In our tests the cohesive energies of 22 transition metals missed by 0.4 eV per atom on average, and a compound carries its elements' errors in proportion.", "The states at the Fermi level are averaged over about 0.1 eV.", "The formation energy is relative to hcp Y (ferromagnetic in r²SCAN, unlike the real metal; the moments lower that metal by about 40 meV per Y atom), hcp Mg and fcc Rh.", "Our list of phases has no other structure of this formula, so none was compared."], "values": {"formation_energy_eV_per_atom": -0.487, "energy_above_hull_meV_per_atom": 45, "cohesive_energy_eV_per_atom": 4.34, "band_gap_eV": 0.0, "states_at_fermi_level_per_eV_per_atom": 0.71, "unenhanced_sommerfeld_coefficient_mJ_per_K2_per_mol_of_atoms": 1.68, "density_g_per_cm3": 5.27, "volume_Å3_per_atom": 24.03, "magnetic_order": "none", "dimensions_of_bonding": 3, "is_polar": false, "nearest_neighbours_Å": {"Y–Rh": 2.97, "Y–Mg": 3.37}, "neighbours": {"Y": "4 Rh at 2.97 Å, 5 Y (1 at 3.28 and 4 at 3.50 Å) and 4 Mg at 3.37 Å", "Mg": "8 Y at 3.37 Å and 4 Mg at 3.50 Å", "Rh": "8 Y at 2.97 Å [cube]"}, "shortest_distances_of_other_pairs_Å": {"Rh–Rh": 3.5, "Mg–Rh": 3.93}, "lowest_mixture_of_other_formulas": [{"formula": "Y4MgRh", "space_group": "F-43m", "share_of_atoms": 0.5, "formation_energy_eV_per_atom": -0.4, "structure_is_from": "the Materials Project"}, {"formula": "YMgRh", "space_group": "Pnma", "share_of_atoms": 0.5, "formation_energy_eV_per_atom": -0.664, "structure_is_by_analogy": true}], "energy_above_that_mixture_meV_per_atom": 45}, "structure": {"cell": {"a": 3.496, "c": 7.863}, "sites": [["Y", "2g", 0, 0, 0.2917], ["Mg", "1c", 0.5, 0.5, 0], ["Rh", "1d", 0.5, 0.5, 0.5]], "relaxed_in": "r²SCAN", "before_relaxation": {"source": "a calculated one from the Alexandria database", "space_group": "P4/mmm", "cell": {"a": 3.547, "c": 7.627}, "sites": [["Y", "2g", 0, 0, 0.2862], ["Mg", "1c", 0.5, 0.5, 0], ["Rh", "1d", 0.5, 0.5, 0.5]]}}, "notes_on_the_results": {"notes": ["No lower state came from starting with parallel or opposed spins."]}, "run_times": {"relaxation_and_ground_state": ["The learned potential PET-MAD, first guess at the structure, which DFT may not use (4 atoms): 15 s on 4 vCPUs (AMD EPYC).", "r²SCAN single point, 17 runs: from 6 s (4 atoms, 294 k-points, light settings) to 29 s (8 atoms, 192 k-points, spin-polarised, light settings) on 4 vCPUs (Intel Xeon), summing to 3.6 min.", "r²SCAN relaxation (4 atoms, 384 k-points, 6 steps): 16 s on 4 vCPUs (Intel Xeon).", "r²SCAN relaxation (4 atoms, 2,250 k-points, 7 steps): 10 s on 16 vCPUs (AMD EPYC).", "r²SCAN single point with band energies (4 atoms, 486 k-points, bands at 214 k-points): 12 s on 4 vCPUs (Intel Xeon).", "Together these used 20 vCPU-minutes."]}}